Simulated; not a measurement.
{"formula": "Ag4SnSb", "space_group": "P4/mmm", "property": "relaxed structure and formation energy", "method": {"name": "r²SCAN", "program": "dft", "known_error": "On alloys and other crystals with few anions or none in our tests, it missed measured formation enthalpies by 0.05 eV per atom and volumes by 1.5% on average. Its competing phases and elements may have used any of our builds. Put on one zero, their energies agreed within 0.13 meV per atom in nine of ten, but about one magnetic run in fifty ended in another state."}, "notes": ["A learned potential took the relaxation's first steps, and DFT finished it. No distortion of lower symmetry was looked for, except any that an order of spins or orbitals brings, so the crystal may be unstable against one.", "The values with spin–orbit coupling rest on a further run, with no atom moved. All the others leave it out.", "The hull is built from a list of measured and predicted phases of these elements, in the same method. Most of those were relaxed by a learned potential and then loosely by DFT, which in a few left the potential's cell as it was.", "In our tests the cohesive energies of 22 transition metals missed by 0.4 eV per atom on average, and a compound carries its elements' errors in proportion.", "The states at the Fermi level are averaged over about 0.1 eV.", "A label such as Ag1 counts that element's sites, in the structure's order.", "The formation energy is relative to fcc Ag, grey Sn and rhombohedral Sb.", "Our list of phases has no other structure of this formula, so none was compared.", "r²SCAN puts grey tin, the reference for Sn, about 0.1 eV per atom too far below white tin, the metal (against the real difference in Mehl et al., arXiv:2010.07168). So a metal's formation energy can be about 0.1 eV too high for each Sn atom, as our fit to measured intermetallics also finds, with a wide scatter. That changes its energy above the hull only where elemental Sn is a competing phase."], "caution": "Some of these results are doubtful; see the notes after them.", "structure": {"cell": {"a": 3.769, "c": 8.601}, "sites": [["Ag", "2g", 0, 0, 0.3303], ["Ag", "2h", 0.5, 0.5, 0.1668], ["Sn", "1a", 0, 0, 0], ["Sb", "1d", 0.5, 0.5, 0.5]], "relaxed_in": "r²SCAN", "before_relaxation": {"source": "a calculated one from the Alexandria database", "space_group": "P4/mmm", "cell": {"a": 3.764, "c": 8.803}, "sites": [["Ag", "2g", 0, 0, 0.3307], ["Ag", "2h", 0.5, 0.5, 0.1669], ["Sn", "1a", 0, 0, 0], ["Sb", "1d", 0.5, 0.5, 0.5]]}}, "values": {"formation_energy_eV_per_atom": 0.106, "energy_above_hull_meV_per_atom": 112, "cohesive_energy_eV_per_atom": 2.77, "band_gap_eV": 0.0, "states_at_fermi_level_per_eV_per_atom": 0.39, "unenhanced_sommerfeld_coefficient_mJ_per_K2_per_mol_of_atoms": 0.91, "density_g_per_cm3": 9.13, "volume_Å3_per_atom": 20.36, "magnetic_order": "none", "formation_energy_with_spin_orbit_eV_per_atom": 0.108, "band_gap_with_spin_orbit_eV": 0.0, "states_at_fermi_level_with_spin_orbit_per_eV_per_atom": 0.36, "dimensions_of_bonding": 3, "is_polar": false, "nearest_neighbours_Å": {"Ag–Sn": 2.84, "Ag–Sb": 2.87}, "neighbours": {"Ag1": "1 Sn at 2.84 Å, 5 Ag (1 at 2.92 and 4 at 3.01 Å) and 4 Sb at 3.04 Å", "Ag2": "1 Sb at 2.87 Å, 5 Ag (1 at 2.87 and 4 at 3.01 Å) and 4 Sn at 3.03 Å", "Sn": "10 Ag (2 at 2.84 and 8 at 3.03 Å)", "Sb": "10 Ag (2 at 2.87 and 8 at 3.04 Å)"}, "shortest_distances_of_other_pairs_Å": {"Sn–Sn": 3.77, "Sb–Sb": 3.77}, "lowest_mixture_of_other_formulas": [{"formula": "Ag", "share_of_atoms": 0.667}, {"formula": "SnSb", "space_group": "C2/m", "share_of_atoms": 0.333, "formation_energy_eV_per_atom": -0.019, "structure_is_by_analogy": true}], "energy_above_that_mixture_meV_per_atom": 112}, "notes_on_the_results": {"notes": ["In a separate calculation of its elastic constants at 0 K, a strain lowered the structure's energy, so it came out mechanically unstable. These values are for it undistorted.", "No lower state came from starting with parallel or opposed spins."]}, "run_times": {"relaxation_and_ground_state": ["The learned potential PET-MAD, first guess at the structure, which DFT may not use (6 atoms): 10 s on 4 vCPUs (AMD EPYC).", "r²SCAN single point, 10 runs: from 7 s (6 atoms, 256 k-points, light settings) to 36 s (12 atoms, 128 k-points, spin-polarised, light settings) on 4 vCPUs (Intel Xeon), summing to 3.2 min.", "r²SCAN relaxation (6 atoms, 294 k-points, 4 steps): 17 s on 4 vCPUs (Intel Xeon).", "r²SCAN relaxation (6 atoms, 726 k-points, 4 steps): 8 s on 16 vCPUs (Intel Xeon).", "r²SCAN single point with band energies (6 atoms, 384 k-points, bands at 178 k-points): 17 s on 4 vCPUs (Intel Xeon).", "r²SCAN single point with density of states (6 atoms, 144 k-points, 1,152-point k-mesh for the density of states): 19 s on 4 vCPUs (Intel Xeon).", "r²SCAN+SOC single point with density of states (6 atoms, 144 k-points, 1,152-point k-mesh for the density of states): 15 s on 16 vCPUs (Intel Xeon).", "Together these used 23 vCPU-minutes."]}}